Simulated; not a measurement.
{"formula": "NiPd2", "space_group": "I4/mmm", "property": "magnetic ground state among collinear orders", "method": {"name": "r²SCAN", "program": "dft", "known_error": "On metals of V to Ni other than oxides and halides in our tests, it told rightly whether a magnet has a net moment or is an antiferromagnet in 82 of 96, made strong magnets' net moments 14% too large on average, and gave moments to 13 of 22 that have no magnetic order."}, "notes": ["The moments are spins alone, and a site's is that within a sphere whose radius is about 0.4 of its atom's shortest bond.", "Moments that are too large can reverse the polarisation's sign, as they do in iron.", "In our tests r²SCAN made most magnetic metals' net moments too large, a few by over half. A weak moment can be several times too large, and even a large one may not be real."], "caution": "Some of these results are doubtful; see the notes after them.", "structure": {"cell": {"a": 2.743, "c": 10.868}, "sites": [["Ni", "2a", 0, 0, 0], ["Pd", "4e", 0, 0, 0.3438]], "relaxed_in": "r²SCAN", "starting_structure": "a calculated one from the Alexandria database"}, "values": {"magnetic_order": "ferromagnetic", "kind_of_order_is_decided_in_this_method": true, "net_moment_μB_per_formula_unit": 1.61, "magnetisation_T": 0.46, "site_moments_μB": {"Ni": 1.08, "Pd": 0.32}, "spin_polarisation_at_fermi_level_percent": -73, "list_of_orders": [{"order": "parallel spins", "energy_meV_per_magnetic_atom": 0}, {"order": "spins opposed in none of the Ni–Ni pairs at 2.74 Å and half at 5.77 Å", "energy_meV_per_magnetic_atom": 13.6}, {"order": "spins opposed in none of the Ni–Ni pairs at 2.74 Å and all at 5.77 Å", "energy_meV_per_magnetic_atom": 27}, {"order": "spins opposed in half of the Ni–Ni pairs at 2.74 Å and half at 5.77 Å", "energy_meV_per_magnetic_atom": 81}, {"order": "spins opposed in all of the Ni–Ni pairs at 2.74 Å and half at 5.77 Å", "energy_meV_per_magnetic_atom": 97}]}, "ground_state": {"method": "r²SCAN", "program": "dft", "energy_above_hull_meV_per_atom": 4}, "notes_on_the_results": {"notes": ["By their coarse meshes of k-points, the list's energies can be several meV off.", "The polarisation is averaged over about 0.1 eV, and is negative since it favours the minority spin.", "This is the lowest state found from nine collinear starts. The list's distances and energies, per Ni, are from rougher runs with fewer k-points, on the structure relaxed from parallel spins. With the two compared states relaxed and with the full k-points, the best other state of short period lies 27 meV per Ni higher. An order that turns over less often, as with two layers up and two down, lies closer to parallel spins, at +12.3 meV per Ni with the full k-points, but isn't counted as the best other state. The list leaves out further states, from +100 up."]}}